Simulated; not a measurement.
{"formula": "Zr6Au5In", "space_group": "Immm", "property": "relaxed structure and formation energy", "method": {"name": "r²SCAN", "program": "our DFT code", "known_error": "On alloys and other crystals with few anions or none in our tests, it missed measured formation enthalpies by 0.05 eV per atom and volumes by 1.5% on average. Its competing phases and elements may have used any of our builds. Put on one zero, their energies agreed within 0.13 meV per atom in nine of ten, but about one magnetic run in fifty ended in another state."}, "notes": ["A learned potential took the relaxation's first steps, and DFT finished it. No distortion of lower symmetry was looked for, except any that an order of spins or orbitals brings, so the crystal may be unstable against one.", "The values with spin–orbit coupling rest on a further run, with no atom moved and the spins started along c. All the others leave it out. In our tests on six compounds, our DFT code and VASP differed by 0.01 eV per atom on average in the coupling's effect on the formation energy.", "The hull is built from a list of measured and predicted phases of these elements, in the same method. Most of those were relaxed by a learned potential and then loosely by DFT, which in a few left the potential's cell as it was.", "In our tests the cohesive energies of 22 transition metals missed by 0.4 eV per atom on average, and a compound carries its elements' errors in proportion.", "The states at the Fermi level are averaged over about 0.1 eV.", "A label such as Zr1 counts that element's sites, in the structure's order.", "The formation energy is relative to ω-Zr (lower in r²SCAN than its usual form), fcc Au and tetragonal In.", "Our list of phases has no other structure of this formula, so none was compared."], "caution": "Some of these results are doubtful; see the notes after them.", "values": {"formation_energy_eV_per_atom": -0.506, "energy_above_hull_meV_per_atom": 65, "cohesive_energy_eV_per_atom": 4.98, "band_gap_eV": 0.0, "states_at_fermi_level_per_eV_per_atom": 0.8, "unenhanced_sommerfeld_coefficient_mJ_per_K2_per_mol_of_atoms": 1.88, "density_g_per_cm3": 11.4, "volume_Å3_per_atom": 20.0, "magnetic_order": "antiferromagnetic", "kind_of_order_is_decided_in_this_method": false, "net_moment_μB_per_formula_unit": 0.0, "formation_energy_with_spin_orbit_eV_per_atom": -0.54, "band_gap_with_spin_orbit_eV": 0.0, "states_at_fermi_level_with_spin_orbit_per_eV_per_atom": 0.77, "dimensions_of_bonding": 3, "is_polar": false, "nearest_neighbours_Å": {"Zr–Au": 2.95, "Au–In": 3.04}, "neighbours": {"Zr1": "6 Au (2 at 2.95, 2 at 3.00 and 2 at 3.02 Å), 2 In at 3.09 Å and 4 Zr at 3.14 Å [cuboctahedron]", "Zr2": "7 Au at 2.97 to 3.06 Å, 4 Zr (2 at 3.06 and 2 at 3.14 Å) and 1 In at 3.08 Å [cuboctahedron]", "Au1": "8 Zr (4 at 2.95 and 4 at 3.01 Å) and 4 Au at 3.16 Å [cuboctahedron]", "Au2": "8 Zr (2 at 2.97, 4 at 2.98 and 2 at 3.00 Å) and 4 Au (2 at 3.13 and 2 at 3.16 Å) [cuboctahedron]", "Au3": "8 Zr (4 at 3.02 and 4 at 3.06 Å), 2 In at 3.04 Å and 2 Au at 3.13 Å [cuboctahedron]", "In": "4 Au at 3.04 Å and 8 Zr (4 at 3.08 and 4 at 3.09 Å) [cuboctahedron]"}, "lowest_mixture_of_other_formulas": [{"formula": "ZrAu", "space_group": "P4/nmm", "share_of_atoms": 0.7, "formation_energy_eV_per_atom": -0.599, "structure_is_by_analogy": true}, {"formula": "Zr2Au2In", "space_group": "P4_2/mnm", "share_of_atoms": 0.167, "formation_energy_eV_per_atom": -0.615, "structure_is_from": "the Materials Project"}, {"formula": "Zr5In3", "space_group": "I4/mcm", "share_of_atoms": 0.133, "formation_energy_eV_per_atom": -0.375, "structure_is_by_analogy": true}], "energy_above_that_mixture_meV_per_atom": 65}, "structure": {"cell": {"a": 4.404, "b": 8.268, "c": 13.181}, "sites": [["Zr", "4g", 0, 0.2375, 0], ["Zr", "8l", 0, 0.2567, 0.3304], ["Au", "2b", 0, 0.5, 0.5], ["Au", "4i", 0, 0, 0.1723], ["Au", "4j", 0.5, 0, 0.341], ["In", "2c", 0.5, 0.5, 0]], "relaxed_in": "r²SCAN", "before_relaxation": {"source": "a calculated one from the Alexandria database", "space_group": "Immm", "cell": {"a": 4.388, "b": 8.439, "c": 13.077}, "sites": [["Zr", "4g", 0, 0.2378, 0], ["Zr", "8l", 0, 0.2566, 0.3308], ["Au", "2b", 0, 0.5, 0.5], ["Au", "4i", 0, 0, 0.1731], ["Au", "4j", 0.5, 0, 0.34], ["In", "2c", 0.5, 0.5, 0]]}}, "notes_on_the_results": {"notes": ["The magnetic order is undecided, since the lowest states are too close to rank with confidence. DFT often gives a metal weak moments that the real one lacks, so this one's may not be real."]}, "run_times": {"relaxation_and_ground_state": ["The learned potential PET-MAD, first guess at the structure, which DFT may not use (12 atoms): 14 s on 4 vCPUs (AMD EPYC).", "Our DFT code, r²SCAN single point, 10 runs (12 atoms): from 13 s (135 k-points, light settings) to 83 s (135 k-points, spin-polarised, light settings) on 4 vCPUs (Intel Xeon), summing to 8.4 min.", "Our DFT code, r²SCAN single point, 24 runs (spin-polarised): from 16 s (24 atoms, 72 k-points, light settings) to 3.5 min (12 atoms, 135 k-points, light settings) on 16 vCPUs, summing to 30 min.", "Our DFT code, r²SCAN relaxation, 9 runs (spin-polarised): from 45 s (12 atoms, 144 k-points, 5 steps) to 3.8 min (24 atoms, 200 k-points, 4 steps) on 16 vCPUs, summing to 12 min.", "Our DFT code, r²SCAN single point (12 atoms, 135 k-points, spin-polarised, light settings): 1.9 min on 16 vCPUs (AMD EPYC).", "Our DFT code, r²SCAN single point with band energies (24 atoms, 200 k-points, bands at 117 k-points, spin-polarised): 3.9 min on 16 vCPUs (Intel Xeon).", "Our DFT code, r²SCAN single point with density of states (24 atoms, 48 k-points, 384-point k-mesh for the density of states, spin-polarised): 2.0 min on 16 vCPUs (Intel Xeon).", "Our DFT code, r²SCAN+SOC single point with density of states (24 atoms, 48 k-points, 384-point k-mesh for the density of states): 2.1 min on 16 vCPUs (AMD EPYC).", "Together these used 15 vCPU-hours."]}}